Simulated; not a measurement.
{"property": "core-level binding energies and their shifts (XPS)", "surface": "bare Ru(0001)", "species": "MeSH (methanethiol), after a reaction on the surface. It is split into CH3S (bonded to the surface's Ru) and H (bonded to the surface's Ru). Within the adsorbate 1 S–H bond opened.", "structure_from": "r²SCAN+rVV10 in our DFT code relaxed it, after a search with a learned potential. That search was for the whole adsorbate and met this product on the way, so other products may lie lower, and the barrier to it wasn't calculated. In that functional it lies at -3.22 eV from the clean slab and the free adsorbate.", "series": ["Core levels of the products of the adsorption of H2S and the thiols, RSH, on bare Ru(0001), changing the group R", "Core levels of the products of the adsorption of MeSH on the close-packed faces of bare metals, changing the metal", "Core levels of the products of the adsorption of MeSH on the metals, nitrides and oxides that meet in selective deposition, changing the surface", "Core levels of the products of the adsorption of MeSH on Ru(0001), changing how the surface is ended"], "slab": "The slab was cut from the bulk crystal, with 4 atomic layers. The lowest 2 are held at the bulk's places. Here its cell has 64 Ru, C, S and 4 H in all, on 1.01 nm², which makes 0.99 of the added species per nm².", "definition": "A binding energy is the energy that takes one electron out of that atom's core shell, with the other electrons relaxed and the nuclei held, as in the main line of an X-ray photoelectron spectrum (XPS). It counts from the Fermi level. For a shift from a gas, the clean face's work function is added. A shift is this line less the other, so that a positive one is a higher binding energy. Its initial-state part is the change in the depth of the shell's Kohn–Sham level without a hole, and its final-state part is the rest, which is negative where the hole is better screened. Satellites, multiplets and vibrations are left out.", "method": "Plane-wave PAW DFT in VASP 6.6.1, in r²SCAN, RPBE and PBEsol, all on that one structure, with a cutoff of 450 eV, real-space projectors, Gaussian smearing of 0.15 eV, a shifted 3×3 mesh, and the Coulomb kernel cut off across the vacuum. The PAW files are Ru, C, S_GW and H. Each energy is the difference of two self-consistent total energies, with and without the hole (ΔSCF). The hole is spherical and has no spin, and the rest of the core is frozen. The runs have no spin. The electron goes to the Fermi level. Our own classical correction, for a charge and its mirror image with the calculated dipole, takes out the repulsion of the hole's periodic images. Charges are Bader's, from critic2, and count the hole's own. They're only a rough guide to a shift, since a hole makes its atom's basin swell, and the border between two atoms of one element moves easily. So a species' gain of Bader electrons overstates what the hole draws from the slab, most of all where its atom is bonded to the surface. A bond here is a distance within about 0.4 Å of the sum of two covalent radii.", "scale": "The calculation gives only differences, so each functional is made to match one measured line of each element, which no shift depends on: S 2p3/2 at 170.2 eV in H2S gas (as given by Jolly, 1980); C 1s at 290.84 eV in CH4 gas (as given by Wang and Chong, 2025); Ru 3d5/2 at 280 eV from the Fermi level in ruthenium (as given by the X-Ray Data Booklet).", "known_errors": "Our lab check was on faces of metals, clean and with atoms or small molecules. r²SCAN missed 19 measured shifts of the substrate's own top atoms by 0.07 eV on average, or 20% of their mean size (RPBE by 0.06 eV and PBEsol by 0.06 eV), and by 0.1 at most, and had the right sign in 15 of the 15 of 0.2 eV or more. It missed 34 binding energies by 0.20 eV on average, or 0.05% (RPBE by 0.26 eV and PBEsol by 0.27 eV), and by 0.7 at most. In a change of those from one species or surface to another it missed by 0.29 eV, or 23% of the changes' mean size. That met our own marks. It had no case like this one, with such a species on this sort of substrate, so these values' errors may be larger. On the molecules by which we chose the PAW files, r²SCAN's shifts differed on average from those of all-electron PySCF, whose whole core relaxes, by 0.29 eV for S (6%; 6 molecules; 0.05 eV in the final-state part alone), 0.05 eV for C (1%; 10 molecules; 0.03 eV in the final-state part alone) and 0.34 eV for Ru (5%; 3 molecules; 0.07 eV in the final-state part alone). In tests on Al, Cu or Ru, a line moved by 0.02 eV on average and 0.07 at most with the holes twice as far apart, at the same coverage (6 holes, in PBEsol); by 0.01 eV on average and 0.02 at most with a finer k-mesh (6 holes, in PBEsol); by 0.04 eV on average and 0.14 at most with a cutoff of 600 eV and exact projectors (6 holes, in r²SCAN). At the top of a tall species the holes' distance moved one by 0.11 eV. No thicker slab of a metal was tested. No shift of a surface species from a free molecule was checked against measurements, and such a one also has the error of the face's vacuum level. The lines are for this coverage, and include the field of the species in the other cells. In three PBEsol tests outside metals, a quarter of the coverage moved a line by 0.14 to 0.37 eV, or 14 to 27% of the species' change to the vacuum level. A line also depends on its structure: bonds 0.02 Å shorter moved one molecule's Hf 4f by 0.22 eV.", "substrate": {"about": "Its own lines are of a hole in a supercell of 96 atoms of the bulk crystal, at the slab's calculated lattice. The scales' crystals have lattices of their own, so even a pure metal's line can differ a little from the one that sets its scale.", "binding_energy_eV": {"Ru 3d5/2": {"r²SCAN": 279.99, "RPBE": 280.0, "PBEsol": 279.99}}, "clean_face's_work_function_eV": {"r²SCAN": 5.05, "RPBE": 4.87, "PBEsol": 5.17}, "work_function_with_the_species_in_r²SCAN_eV": 4.21}, "lines": [{"line": "S 2p3/2", "atom": "S1", "which_is": "S in CH3S, bonded to C, and to 3 Ru of the surface", "atoms_like_it_with_itself": 1, "bond_lengths_ang": {"C": [1.82], "surface Ru": [2.28, 2.28, 2.29]}, "height_over_the_clean_face's_outermost_heavy_atom_ang": 1.7, "binding_energy_eV": {"r²SCAN": 162.88, "RPBE": 162.92, "PBEsol": 163.0}, "shifts": [{"from": "free MeSH's S bonded to H and C", "eV": {"r²SCAN": -1.53, "RPBE": -1.66, "PBEsol": -1.33}, "initial-state_part_in_r²SCAN_eV": 2.48, "final-state_part_in_r²SCAN_eV": -4.01}], "in_r²SCAN": {"bader_charge_without_and_with_the_hole_e": [-0.31, -0.35], "species'_gain_of_bader_electrons_with_the_hole": 0.9, "correction_for_the_hole's_images_already_included_eV": 0.0}}, {"line": "C 1s", "atom": "C2", "which_is": "C in CH3S, bonded to 3 H and S", "atoms_like_it_with_itself": 1, "bond_lengths_ang": {"H": [1.09, 1.09, 1.09], "S": [1.82]}, "height_over_the_clean_face's_outermost_heavy_atom_ang": 3.5, "binding_energy_eV": {"r²SCAN": 284.88, "RPBE": 284.89, "PBEsol": 284.85}, "shifts": [{"from": "free MeSH's C bonded to 3 H and S", "eV": {"r²SCAN": -1.68, "RPBE": -1.79, "PBEsol": -1.58}, "initial-state_part_in_r²SCAN_eV": 1.29, "final-state_part_in_r²SCAN_eV": -2.97}], "in_r²SCAN": {"bader_charge_without_and_with_the_hole_e": [-0.12, -1.11], "species'_gain_of_bader_electrons_with_the_hole": 0.7, "correction_for_the_hole's_images_already_included_eV": -0.08}}, {"line": "Ru 3d5/2", "atom": "Ru3", "which_is": "surface Ru bonded to H and 9 Ru, and to S of the species", "atoms_like_it_with_itself": 1, "bond_lengths_ang": {"H": [1.83], "Ru": "2.63 to 2.79", "species S": [2.29]}, "height_over_the_clean_face's_outermost_heavy_atom_ang": 0.1, "binding_energy_eV": {"r²SCAN": 279.78, "RPBE": 279.79, "PBEsol": 279.78}, "shifts": [{"from": "the substrate's own line", "eV": {"r²SCAN": -0.21, "RPBE": -0.2, "PBEsol": -0.21}, "initial-state_part_in_r²SCAN_eV": -0.2, "final-state_part_in_r²SCAN_eV": -0.01}], "in_r²SCAN": {"bader_charge_without_and_with_the_hole_e": [0.12, -0.19], "correction_for_the_hole's_images_already_included_eV": 0.0}}, {"line": "Ru 3d5/2", "atom": "Ru4", "which_is": "surface Ru bonded to H and 9 Ru", "atoms_like_it_with_itself": 2, "bond_lengths_ang": {"H": [1.93], "Ru": "2.57 to 2.74"}, "height_over_the_clean_face's_outermost_heavy_atom_ang": 0.0, "binding_energy_eV": {"r²SCAN": 279.68, "RPBE": 279.69, "PBEsol": 279.69}, "shifts": [{"from": "the substrate's own line", "eV": {"r²SCAN": -0.31, "RPBE": -0.31, "PBEsol": -0.3}, "initial-state_part_in_r²SCAN_eV": -0.24, "final-state_part_in_r²SCAN_eV": -0.07}], "in_r²SCAN": {"bader_charge_without_and_with_the_hole_e": [0.01, -0.27], "correction_for_the_hole's_images_already_included_eV": 0.0}}, {"line": "Ru 3d5/2", "atom": "Ru5", "which_is": "surface Ru bonded to 9 Ru, and to S of the species", "atoms_like_it_with_itself": 2, "bond_lengths_ang": {"Ru": "2.59 to 2.81", "species S": [2.28]}, "height_over_the_clean_face's_outermost_heavy_atom_ang": 0.0, "binding_energy_eV": {"r²SCAN": 279.72, "RPBE": 279.73, "PBEsol": 279.73}, "shifts": [{"from": "the substrate's own line", "eV": {"r²SCAN": -0.27, "RPBE": -0.27, "PBEsol": -0.26}, "initial-state_part_in_r²SCAN_eV": -0.25, "final-state_part_in_r²SCAN_eV": -0.02}], "in_r²SCAN": {"bader_charge_without_and_with_the_hole_e": [0.04, -0.25], "correction_for_the_hole's_images_already_included_eV": 0.0}}], "agreement_of_the_functionals": {"shifts_whose_sign_they_agree_on": 5, "shifts_whose_sign_they_disagree_on": 0, "their_mean_span": "0.12 eV, or 14% of the shifts' mean size"}, "clean_face's_top_atoms'_binding_energies_in_r²SCAN_eV": ["Ru bonded to 9 Ru, 0.0 Å deep: 279.65", "Ru bonded to 12 Ru, 2.0 Å deep: 280.16"], "structure": {"about": "In Å, with z along the outward normal. The atoms with lines are numbered, and the rest of the species and the slab's nearest atoms follow.", "cell_ang": [[10.788, 0.0, 0.0], [-5.394, 9.343, 0.0], [0.0, 0.0, 21.0]], "atoms": ["S1 0.00 0.00 0.00", "C2 0.02 0.12 1.81", "Ru3 0.00 1.65 -1.59", "Ru4 1.37 3.97 -1.66", "Ru5 -1.41 -0.76 -1.63", "H 0.92 0.65 2.10", "H -0.87 0.66 2.12", "H 0.02 -0.89 2.21", "H -0.01 3.17 -0.57", "Ru 1.40 -0.75 -1.64", "Ru 2.70 4.73 -3.73", "Ru 1.34 2.40 -3.72", "Ru 0.00 4.73 -3.73", "Ru -2.69 0.05 -3.73", "Ru -1.35 -2.28 -3.73", "Ru -1.34 2.40 -3.72", "Ru -4.06 -0.72 -1.68", "Ru -2.71 -3.06 -1.68", "Ru 4.04 3.95 -1.68", "Ru 0.00 0.05 -3.76", "Ru -1.37 3.97 -1.66", "Ru 0.00 6.30 -1.68", "Ru 2.74 1.63 -1.69", "Ru 0.00 -3.10 -1.69", "Ru -2.75 1.63 -1.69"]}, "run_times": ["the ground state of a slab in VASP, in PBEsol and then RPBE and then r²SCAN (70 atoms): 1,014 s on 16 vCPUs (AMD EPYC).", "a core hole of a slab in VASP, in PBEsol and then RPBE and then r²SCAN, 5 runs (70 atoms): 1,004 to 2,617 s each on 16 vCPUs (AMD EPYC, Intel Xeon)."]}